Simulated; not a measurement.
{"formula": "MgNi2Cu", "space_group": "I4/mmm", "property": "relaxed structure and formation energy", "method": {"name": "r²SCAN", "program": "dft", "known_error": "On alloys and other crystals with few anions or none in our tests, it missed measured formation enthalpies by 0.05 eV per atom and volumes by 1.5% on average. Its competing phases and elements may have used any of our builds. Put on one zero, their energies agreed within 0.13 meV per atom in nine of ten, but about one magnetic run in fifty ended in another state."}, "notes": ["A learned potential took the relaxation's first steps, and DFT finished it. No distortion of lower symmetry was looked for, except any that an order of spins or orbitals brings, so the crystal may be unstable against one.", "The hull is built from a list of measured and predicted phases of these elements, in the same method. Most of those were relaxed by a learned potential and then loosely by DFT, which in a few left the potential's cell as it was.", "In our tests the cohesive energies of 22 transition metals missed by 0.4 eV per atom on average, and a compound carries its elements' errors in proportion.", "The states at the Fermi level are averaged over about 0.1 eV.", "The formation energy is relative to hcp Mg, ferromagnetic fcc Ni and fcc Cu."], "structure": {"cell": {"a": 3.705, "c": 7.014}, "sites": [["Mg", "2a", 0, 0, 0], ["Ni", "4d", 0, 0.5, 0.25], ["Cu", "2b", 0, 0, 0.5]], "relaxed_in": "r²SCAN", "before_relaxation": {"source": "a calculated one from the Alexandria database", "space_group": "I4/mmm", "cell": {"a": 3.75, "c": 7.1}, "sites": [["Mg", "2a", 0, 0, 0], ["Ni", "4d", 0, 0.5, 0.25], ["Cu", "2b", 0, 0, 0.5]]}}, "values": {"formation_energy_eV_per_atom": -0.003, "energy_above_hull_meV_per_atom": 122, "cohesive_energy_eV_per_atom": 3.73, "band_gap_eV": 0.0, "states_at_fermi_level_per_eV_per_atom": 0.56, "unenhanced_sommerfeld_coefficient_mJ_per_K2_per_mol_of_atoms": 1.33, "density_g_per_cm3": 7.08, "volume_Å3_per_atom": 12.04, "magnetic_order": "none", "dimensions_of_bonding": 3, "is_polar": false, "nearest_neighbours_Å": {"Mg–Ni": 2.55, "Ni–Cu": 2.55}, "neighbours": {"Mg": "8 Ni at 2.55 Å and 4 Cu at 2.62 Å [cuboctahedron]", "Ni": "4 Mg at 2.55 Å, 4 Cu at 2.55 Å and 4 Ni at 2.62 Å [cuboctahedron]", "Cu": "8 Ni at 2.55 Å and 4 Mg at 2.62 Å [cuboctahedron]"}, "shortest_distances_of_other_pairs_Å": {"Mg–Mg": 3.71, "Cu–Cu": 3.71}, "lowest_mixture_of_other_formulas": [{"formula": "MgNi2", "space_group": "P6_3/mmc", "share_of_atoms": 0.75, "formation_energy_eV_per_atom": -0.167, "structure_is_from": "the Materials Project"}, {"formula": "Cu", "share_of_atoms": 0.25}], "energy_above_that_mixture_meV_per_atom": 122}, "notes_on_the_results": {"notes": ["Another structure of this formula, one built by analogy in space group Fm-3m, lies 4 meV per atom below the crystal, which counts as a tie, and has nearly the same volume.", "No lower state came from starting with parallel or opposed spins. The first, coarse run had moments, which died in the relaxation."]}, "run_times": {"relaxation_and_ground_state": ["The learned potential PET-OMat, first guess at the structure, which DFT may not use (4 atoms): 7 s on 4 vCPUs (AMD EPYC).", "r²SCAN single point, 11 runs: from 7 s (4 atoms, 800 k-points, light settings) to 28 s (8 atoms, 432 k-points, spin-polarised, light settings) on 4 vCPUs (Intel Xeon), summing to 2.9 min.", "r²SCAN relaxation, 2 runs (4 atoms, 800 k-points, spin-polarised, 5 steps): 18 to 25 s each on 4 vCPUs (Intel Xeon).", "r²SCAN relaxation (4 atoms, 4,500 k-points, 6 steps): 7 s on 16 vCPUs (AMD EPYC).", "r²SCAN single point with band energies (4 atoms, 972 k-points, bands at 392 k-points): 15 s on 4 vCPUs (Intel Xeon).", "Together these used 18 vCPU-minutes."]}}